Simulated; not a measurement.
{"formula": "GdOCl", "space_group": "P4/nmm", "property": "refractive index and optical absorption", "method": {"name": "r²SCAN by independent particles, moved to HSE06's gap, without excitons, local fields, phonons or spin–orbit coupling", "program": "dft", "known_error": "We have no test on magnets, and in our tests on 54 other crystals with direct gaps over 1.2 eV, it missed the refractive index measured below the gap by 3% on average."}, "notes": ["In a magnet one shift for all transitions is crude, and those within an ion's own shell, which colour many such crystals, are missing. r²SCAN misplaces the f levels of Gd, so the transitions from or to them are unreliable.", "The onsets share the error of HSE06's gap. In our tests on 19 crystals other than halides to which it gave over 6 eV, HSE06 missed the measured gap, mostly an edge of absorption, by 0.65 eV on average, and was usually too narrow.", "The remaining notes are on the crystal's structure and ground state.", "The gap in r²SCAN is typically 20 to 30% too narrow, by our tests.", "r²SCAN can choose the wrong magnetic order, or give one to a crystal that really has none."], "structure": {"origin_choice": 2, "cell": {"a": 3.935, "c": 6.759}, "sites": [["Gd", "2c", 0.25, 0.25, 0.1703], ["O", "2a", 0.75, 0.25, 0], ["Cl", "2c", 0.25, 0.25, 0.6303]], "relaxed_in": "r²SCAN", "starting_structure": "a calculated one from the Materials Project"}, "values": {"refractive_index_at_long_wavelengths": 1.96, "electronic_permittivity": 3.85, "refractive_index_at_589_nm": 1.99, "refractive_index_at_589_nm_by_polarisation": {"across c": 2.0, "along c": 1.96}, "birefringence_at_long_wavelengths": 0.038, "birefringence_at_589_nm": 0.04, "abbe_number": 51, "onset_of_direct_absorption_at_1_per_μm_eV": 6.31, "onset_above_band_gap_eV": 0.16, "onset_of_direct_absorption_at_10_per_μm_eV": 6.51, "direct_absorption_at_589_nm_per_μm": 0, "efficiency_of_an_ideal_solar_cell_0.5_μm_thick_by_direct_absorption_percent": 0.0}, "ground_state": {"method": "r²SCAN", "program": "dft", "energy_above_hull_meV_per_atom": 0, "magnetic_order": "antiferromagnetic"}, "notes_on_the_results": {"notes": ["Every transition is moved up by 1.71 eV, which makes the least direct gap 6.15 eV, as in HSE06. That is also its band gap.", "The transition across r²SCAN's least direct gap is forbidden or nearly so: its Kane energy 2|p|²/m is under 0.01 eV. The first transition at that point whose mean Kane energy is 1 eV or more lies 1.76 eV higher.", "Some polarisation reaches 1 per μm at 6.30 eV, and at 6.48 eV all of them do, a spread of 0.19 eV. By axis, it is first reached at 6.30 eV across c and 6.48 eV along c.", "Up to 13 eV, the mean ε₂, smoothed, has peaks of 1.9 at 6.9 eV, 6.2 at 8.9 eV and 7.8 at 10.3 eV."]}, "run_times": {"this_property": ["HSE06 single point with band energies (12 atoms, 36 k-points, bands at 5 k-points, spin-polarised): 22 s on 16 vCPUs (AMD EPYC).", "r²SCAN single point with independent-particle optics, 2 runs (12 atoms, 196 k-points, spin-polarised): 29 s (1 k-point for the optics, 72 empty bands) and 8.2 min (91 empty bands) on 4 vCPUs (AMD EPYC).", "Together these used 41 vCPU-minutes."]}}